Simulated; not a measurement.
{"formula": "NbW7", "space_group": "P4/mmm", "property": "Bader charges", "method": {"name": "r²SCAN, with Bader's analysis of the density", "program": "our DFT code", "known_error": "In our tests on over 100 crystals, our DFT code's and VASP's mean charges of an element differed by 0.01 e in the median, and by about 0.3 e at most, in perchlorates, where our DFT code's match a calculation with all the electrons."}, "notes": ["Sites are numbered by element in the order of the structure's list, and are given only where an element's atoms differ by 0.05 e or more.", "A Bader charge is not an oxidation state: in a salt it's usually smaller, and in an alloy it also counts how the atoms share the space.", "Our own script averages the atoms' charges, and gives any maximum of the density on a bond between two like atoms of a non-metal or metalloid to those atoms.", "Electrons between the atoms, as in an electride, count as an atom's unless the density has a maximum there.", "The values leave out spin–orbit coupling."], "structure": {"cell": {"a": 4.498, "c": 6.373}, "sites": [["Nb", "1a", 0, 0, 0], ["W", "1b", 0, 0, 0.5], ["W", "1c", 0.5, 0.5, 0], ["W", "1d", 0.5, 0.5, 0.5], ["W", "4i", 0, 0.5, 0.2521]], "relaxed_in": "r²SCAN", "starting_structure": "a calculated one from the Open Quantum Materials Database"}, "values": {"mean_charges_e": {"Nb": 0.83, "W": -0.12}, "charges_of_unlike_sites_e": {"W1": -0.03, "W2": -0.16, "W3": -0.01, "W4": -0.16}, "mean_basin_volumes_Å3": {"Nb": 13.3, "W": 16.5}}, "ground_state": {"method": "r²SCAN", "program": "our DFT code", "energy_above_hull_meV_per_atom": 2, "magnetic_order": "none"}, "run_times": {"this_property": ["Our DFT code, r²SCAN single point with Bader charges (8 atoms, 640 k-points): 50 s on 4 vCPUs (AMD EPYC)."]}}